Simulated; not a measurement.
{"subject": "Diffusion of Ta along the Σ7 (321)[-111] symmetric tilt boundary of Cu (fcc)", "series": ["Solutes and the host's own atoms diffusing along the Σ7 (321)[-111] symmetric tilt boundary of Cu (fcc), in which the moving element changes", "Diffusion of Ta along grain boundaries of Cu (fcc), in which the boundary changes", "Diffusion of Ta along the Σ7 (321)[-111] symmetric tilt boundary of metals, in which the host changes"], "method": "Plane-wave PAW r²SCAN, at a cutoff of 450 eV, with no spin–orbit coupling, zero-point energy, tunnelling or entropy. The periodic cell has 200 sites and one defect, 9.1 Å from its images. Its size is fixed, as are the atoms at its second boundary, 12.2 Å away. The perfect crystal's cell has 108 sites, and meshes that are about as dense. A learned potential proposed the defect's forms and the hops between them, some of several atoms at once, within about 4.5 Å of the boundary. An optimiser of ours then relaxed on r²SCAN's forces the forms that might be lowest, and the forms and saddles of the lowest routes, aiming at 0.03 eV/Å, on 4 k-points and with a Gaussian smearing of 0.25 eV. It passed by those of the host's hops that the potential, corrected by the case's DFT results, put about 0.3 eV or more under their route's top. Hops in which atoms pass from site to site in a ring round the cell were left out. Each relaxed hop was traced from end to end, in steps that move no atom by more than about 1 Å, so a short one may have no points but its ends and its top. No frequencies were calculated. Each energy is a single point on 26 k-points, with a search for lower electronic states, extrapolated from a smearing of 0.15 eV. There the program solves a few k-points and interpolates to the rest, and the search's trials take a coarser mesh. The other methods are such single points on r²SCAN's deciding structures, on 26 k-points, scaled to their own volume of Cu: PBEsol (360 eV, lengths × 0.9964) and RPBE (360 eV, lengths × 1.0269). Lengths, charges and moments are r²SCAN's. A route is a chain of hops that carries Ta on without end, at least partly along the named direction, and its migration barrier is its highest point over that defect's lowest form. A guest and its vacancy or extra atom travel together, within about half the cell's width, so routes on which they part are left out. Each activation energy counts from the lowest state in its own cell, so where the boundary binds the mover it can have a higher one than the crystal and still carry more. An activation energy adds the cost of forming that defect from the lowest state of Ta in the same cell, with the host's atoms taken from or given to the perfect crystal.", "known_errors": "In random cases without a gap, a second search, twice as hard and on another potential, changed the easiest direction's value by 0.03 eV on average (2% of the mean value), and by over 0.1 eV in 4 of 32, and the other direction's by 0.02 eV on average (1% of the mean value), and by over 0.1 eV in 3 of 32. In tests, mostly of metals' grain boundaries, a new search in a cell of about twice the area changed the easiest direction's value by 0.15 eV on average (8% of the mean value), and by over 0.1 eV in 7 of 12, and the other direction's by 0.13 eV on average (6% of the mean value), and by over 0.1 eV in 3 of 11. One ordered boundary or interface at 0 K isn't a real one, which is more disordered and has many routes.", "lab_check": "This sort missed its lab check, of activation energies in metals. Differences between guests in one metal were off by 0.41 eV, or 148% of their measured size. Differences between metals' self-diffusion were off by 0.50 eV, or 54% of their measured size. Most guests' measurements are of the triple product, which includes segregation, and were compared with the route's top over the guest in the perfect crystal. The median of three of our higher-energy boundaries stood for a polycrystal. Each was taken in its easiest direction, though a real polycrystal needs the harder ones too.", "clean_boundary": {"method": "r²SCAN", "crystal": "fcc", "sigma": 7, "disorientation_deg": 38.21, "energy_J_m2": 0.951, "excess_volume_A": 0.25, "work_of_separation_J_m2": 2.79, "roomiest_hole_radius_A": 1.97, "roomiest_hole_radius_in_the_bulk_A": 1.79, "repeat_in_coincidence_cells": 1, "found_by": "A search of 1,609 trials on interatomic potentials, ranked by the learned PET-MAD, varied the grains' slide, the boundary's number of atoms and its repeat, at the crystal's composition. r²SCAN relaxed the lowest candidates, and this is the lowest of those that ended soundly, or the simplest that ties with it."}, "doubts": ["Some of these results are doubtful; see the notes after them."], "in_the_perfect_crystal": [{"defect": "Ta on a site", "searched": {"PET-MAD": {"starts": 5, "forms": 1}, "r²SCAN": {"forms": 1}}, "forms": [{"form": "A", "Ta": {"neighbours_A": {"Cu": [2.59, 2.59, 2.59, 2.59, 2.59, 2.59, 2.59, 2.59, 2.59, 2.59, 2.59, 2.59]}, "next_atom_beyond_those_A": 3.57, "Voronoi_volume_A3": 12.3, "from_the_nearest_Cu_site_A": 0.0, "Bader_charge_e": 1.18, "moment_muB": 0.0}, "over_the_lowest_form_eV": {"r²SCAN": 0.0}}], "lowest_form_over_the_lowest_state_of_Ta_here_eV": {"r²SCAN": 0.0, "PBEsol": 0.0, "RPBE": 0.0}}, {"defect": "Ta in place of Cu, with one Cu vacancy", "searched": {"PET-MAD": {"starts": 20, "forms": 6, "paths": 8}, "r²SCAN": {"forms": 6, "paths": 2}}, "forms": [{"form": "A", "Ta": {"neighbours_A": {"Cu": [2.59, 2.59, 2.59, 2.59, 2.59, 2.59, 2.59, 2.59, 2.6, 2.6, 2.6, 2.6]}, "next_atom_beyond_those_A": 3.57, "Voronoi_volume_A3": 12.3, "from_the_nearest_Cu_site_A": 0.01, "Bader_charge_e": 1.18, "moment_muB": 0.0}, "emptiest_Cu_site_before_it_was_emptied": {"neighbours_A": {"Cu": [2.53, 2.53, 2.53, 2.53, 2.53, 2.53, 2.53, 2.53, 2.53, 2.53, 2.53, 2.53]}, "next_atom_beyond_those_A": 3.58, "Voronoi_volume_A3": 11.4}, "nearest_atom_to_that_site_now_A": 2.48, "Ta_to_that_A": 6.68, "over_the_lowest_form_eV": {"r²SCAN": 0.0}}, {"form": "B", "Ta": {"neighbours_A": {"Cu": [2.55, 2.55, 2.55, 2.55, 2.58, 2.58, 2.64, 2.64, 2.64, 2.64, 2.67]}, "next_atom_beyond_those_A": 3.39, "Voronoi_volume_A3": 13.5, "from_the_nearest_Cu_site_A": 0.16, "Bader_charge_e": 1.19, "moment_muB": 0.0}, "emptiest_Cu_site_before_it_was_emptied": {"neighbours_A": {"Cu": [2.53, 2.53, 2.53, 2.53, 2.53, 2.53, 2.53, 2.53, 2.53, 2.53, 2.53, 2.53]}, "next_atom_beyond_those_A": 3.58, "Voronoi_volume_A3": 11.4}, "nearest_atom_to_that_site_now_A": 2.36, "Ta_to_that_A": 2.36, "over_the_lowest_form_eV": {"r²SCAN": 0.01}}, {"form": "C", "Ta": {"neighbours_A": {"Cu": [2.58, 2.58, 2.58, 2.58, 2.59, 2.59, 2.6, 2.6, 2.6, 2.6, 2.61, 2.62]}, "next_atom_beyond_those_A": 3.55, "Voronoi_volume_A3": 12.3, "from_the_nearest_Cu_site_A": 0.03, "Bader_charge_e": 1.18, "moment_muB": 0.0}, "emptiest_Cu_site_before_it_was_emptied": {"neighbours_A": {"Cu": [2.53, 2.53, 2.53, 2.53, 2.53, 2.53, 2.53, 2.53, 2.53, 2.53, 2.53, 2.53]}, "next_atom_beyond_those_A": 3.58, "Voronoi_volume_A3": 11.4}, "nearest_atom_to_that_site_now_A": 2.41, "Ta_to_that_A": 5.03, "over_the_lowest_form_eV": {"r²SCAN": 0.02}}, {"form": "D", "Ta": {"neighbours_A": {"Cu": [2.58, 2.58, 2.58, 2.59, 2.59, 2.59, 2.59, 2.59, 2.59, 2.59, 2.59, 2.59]}, "next_atom_beyond_those_A": 3.57, "Voronoi_volume_A3": 12.2, "from_the_nearest_Cu_site_A": 0.0, "Bader_charge_e": 1.17, "moment_muB": 0.0}, "emptiest_Cu_site_before_it_was_emptied": {"neighbours_A": {"Cu": [2.53, 2.53, 2.53, 2.53, 2.53, 2.53, 2.53, 2.53, 2.53, 2.53, 2.53, 2.53]}, "next_atom_beyond_those_A": 3.58, "Voronoi_volume_A3": 11.4}, "nearest_atom_to_that_site_now_A": 2.48, "Ta_to_that_A": 3.58, "over_the_lowest_form_eV": {"r²SCAN": 0.06}}], "lowest_form_over_the_lowest_state_of_Ta_here_eV": {"r²SCAN": 1.12, "PBEsol": 1.22, "RPBE": 0.97}, "main_hops": [{"hop": 1, "between_forms": ["B", "B"], "atoms_that_move_A": [["Ta", 2.2]], "Ta_at_the_top": {"neighbours_A": {"Cu": [2.45, 2.45, 2.45, 2.45, 2.75, 2.75, 2.75, 2.75]}, "next_atom_beyond_those_A": 3.27, "Voronoi_volume_A3": 15.1, "Bader_charge_e": 1.21, "moment_muB": 0.0}, "top_over_its_two_ends_eV": {"r²SCAN": [0.76, 0.76]}, "top_over_the_lowest_form_eV": {"r²SCAN": 0.77}}], "lowest_route_in_any_direction": {"hops_in_a_repeat": 5, "repeat_A": 2.53, "highest_hop": 1, "migration_barrier_eV": {"r²SCAN": 0.77, "PBEsol": 0.75, "RPBE": 0.79}}}, {"defect": "Ta as an interstitial, or on a site beside an interstitial Cu atom", "not_calculated": "The learned potential put this defect's forms, and any routes that it found, over 1 eV above another's."}], "at_the_boundary": [{"defect": "Ta on a site", "searched": {"PET-MAD": {"starts": 35, "forms": 19}, "r²SCAN": {"forms": 1}}, "forms": [{"form": "A", "Ta": {"height_A": 0.66, "neighbours_A": {"Cu": [2.55, 2.61, 2.64, 2.65, 2.65, 2.66, 2.69, 2.7, 2.73, 2.85, 2.88, 2.9, 3.02]}, "next_atom_beyond_those_A": 3.26, "Voronoi_volume_A3": 14.0, "from_the_nearest_Cu_site_A": 0.16, "Bader_charge_e": 1.25, "moment_muB": 0.0}, "over_the_lowest_form_eV": {"r²SCAN": 0.0}}], "lowest_form_over_the_lowest_state_of_Ta_here_eV": {"r²SCAN": 0.0, "PBEsol": 0.0, "RPBE": 0.0}}, {"defect": "Ta in place of Cu, with one Cu vacancy", "searched": {"PET-MAD": {"starts": 292, "forms": 218, "paths": 309}, "r²SCAN": {"forms": 7, "paths": 3, "further_tops_looked_at": 4}}, "forms": [{"form": "A", "Ta": {"height_A": 0.52, "neighbours_A": {"Cu": [2.57, 2.59, 2.66, 2.72, 2.74, 2.75, 2.75, 2.76, 2.79, 2.84, 2.86, 2.87, 3.01, 3.06]}, "next_atom_beyond_those_A": 3.53, "Voronoi_volume_A3": 14.6, "from_the_nearest_Cu_site_A": 0.39, "Bader_charge_e": 1.24, "moment_muB": 0.0}, "emptiest_Cu_site_before_it_was_emptied": {"height_A": 0.41, "neighbours_A": {"Cu": [2.31, 2.35, 2.36, 2.4, 2.44, 2.45, 2.46, 2.48, 2.61, 2.81]}, "next_atom_beyond_those_A": 3.28, "Voronoi_volume_A3": 11.3}, "nearest_atom_to_that_site_now_A": 1.92, "Ta_to_that_A": 2.18, "over_the_lowest_form_eV": {"r²SCAN": 0.0}}, {"form": "B", "Ta": {"height_A": 0.62, "neighbours_A": {"Cu": [2.55, 2.64, 2.64, 2.65, 2.65, 2.66, 2.7, 2.7, 2.72, 2.85, 2.9, 2.92, 3.02, 3.19, 3.31, 3.34]}, "next_atom_beyond_those_A": 3.81, "Voronoi_volume_A3": 14.1, "from_the_nearest_Cu_site_A": 0.22, "Bader_charge_e": 1.25, "moment_muB": 0.0}, "emptiest_Cu_site_before_it_was_emptied": {"height_A": 0.41, "neighbours_A": {"Cu": [2.31, 2.35, 2.36, 2.4, 2.44, 2.45, 2.46, 2.48, 2.61, 2.81]}, "next_atom_beyond_those_A": 3.28, "Voronoi_volume_A3": 11.3}, "nearest_atom_to_that_site_now_A": 1.94, "Ta_to_that_A": 4.32, "over_the_lowest_form_eV": {"r²SCAN": 0.07}}, {"form": "C", "Ta": {"height_A": 1.24, "neighbours_A": {"Cu": [2.53, 2.55, 2.55, 2.6, 2.66, 2.69, 2.7, 2.72, 2.84, 2.85, 2.9, 3.09]}, "next_atom_beyond_those_A": 3.3, "Voronoi_volume_A3": 14.3, "from_the_nearest_Cu_site_A": 0.76, "Bader_charge_e": 1.23, "moment_muB": 0.0}, "emptiest_Cu_site_before_it_was_emptied": {"height_A": 0.66, "neighbours_A": {"Cu": [2.36, 2.43, 2.44, 2.45, 2.45, 2.5, 2.51, 2.51, 2.61, 2.69, 2.82]}, "next_atom_beyond_those_A": 3.4, "Voronoi_volume_A3": 11.8}, "nearest_atom_to_that_site_now_A": 1.37, "Ta_to_that_A": 1.97, "host_atoms_well_off_their_sites": 2, "over_the_lowest_form_eV": {"r²SCAN": 0.93}}, {"form": "D", "Ta": {"height_A": 0.51, "neighbours_A": {"Cu": [2.39, 2.51, 2.53, 2.53, 2.59, 2.63, 2.65, 2.66, 2.67, 2.69]}, "next_atom_beyond_those_A": 3.32, "Voronoi_volume_A3": 13.5, "from_the_nearest_Cu_site_A": 0.31, "Bader_charge_e": 1.16, "moment_muB": 0.0}, "emptiest_Cu_site_before_it_was_emptied": {"height_A": 0.41, "neighbours_A": {"Cu": [2.31, 2.35, 2.36, 2.4, 2.44, 2.45, 2.46, 2.48, 2.61, 2.81]}, "next_atom_beyond_those_A": 3.28, "Voronoi_volume_A3": 11.3}, "nearest_atom_to_that_site_now_A": 2.05, "Ta_to_that_A": 2.32, "over_the_lowest_form_eV": {"r²SCAN": 0.98}}], "lowest_form_over_the_lowest_state_of_Ta_here_eV": {"r²SCAN": 0.27, "PBEsol": 0.29, "RPBE": 0.26}, "main_hops": [{"hop": 1, "between_forms": ["C", "D"], "atoms_that_move_A": [["Cu", 2.17], ["Ta", 1.78], ["Cu", 1.54], ["Cu", 1.2], ["Cu", 1.06], ["Cu", 0.81]], "Ta_at_the_top": {"height_A": 0.83, "neighbours_A": {"Cu": [2.43, 2.49, 2.5, 2.54, 2.54, 2.65, 2.75, 2.81, 2.88, 2.98, 3.04]}, "next_atom_beyond_those_A": 3.42, "Voronoi_volume_A3": 14.5, "Bader_charge_e": 1.21, "moment_muB": 0.0}, "top_over_its_two_ends_eV": {"r²SCAN": [0.58, 0.52]}, "top_over_the_lowest_form_eV": {"r²SCAN": 1.5}}], "lowest_route_along_[-111]": {"hops_in_a_repeat": 7, "repeat_A": {"[-111]": 2.06, "[1-45]": 3.86}, "highest_hop": 1, "migration_barrier_eV": {"r²SCAN": 1.5, "PBEsol": 1.55, "RPBE": 1.29}}, "lowest_route_along_[1-45]": {"hops_in_a_repeat": 7, "repeat_A": {"[-111]": 2.06, "[1-45]": 3.86}, "highest_hop": 1, "migration_barrier_eV": {"r²SCAN": 1.5, "PBEsol": 1.55, "RPBE": 1.29}}}, {"defect": "Ta as an interstitial, or on a site beside an interstitial Cu atom", "searched": {"PET-MAD": {"starts": 249, "forms": 87, "paths": 314}, "r²SCAN": {"forms": 11, "paths": 6, "further_tops_looked_at": 5}}, "forms": [{"form": "A", "Ta": {"height_A": 0.62, "neighbours_A": {"Cu": [2.55, 2.63, 2.65, 2.66, 2.66, 2.67, 2.69, 2.7, 2.71, 2.88, 2.92, 2.95, 3.02, 3.22, 3.28, 3.32]}, "next_atom_beyond_those_A": 3.87, "Voronoi_volume_A3": 14.1, "from_the_nearest_Cu_site_A": 0.2, "Bader_charge_e": 1.25, "moment_muB": 0.0}, "Cu_atom_farthest_off_a_site": {"height_A": 0.64, "neighbours_A": {"Cu": [2.2, 2.3, 2.31, 2.4, 2.42, 2.47, 2.47, 2.53, 2.59, 2.65]}, "next_atom_beyond_those_A": 3.18, "Voronoi_volume_A3": 10.8, "from_the_nearest_Cu_site_A": 1.49}, "Ta_to_that_A": 5.49, "host_atoms_well_off_their_sites": 1, "over_the_lowest_form_eV": {"r²SCAN": 0.0}}, {"form": "B", "Ta": {"height_A": 0.61, "neighbours_A": {"Cu": [2.56, 2.6, 2.64, 2.65, 2.66, 2.67, 2.71, 2.71, 2.72, 2.91, 2.92, 2.94, 3.03, 3.18, 3.29, 3.35]}, "next_atom_beyond_those_A": 3.86, "Voronoi_volume_A3": 14.1, "from_the_nearest_Cu_site_A": 0.21, "Bader_charge_e": 1.25, "moment_muB": 0.0}, "Cu_atom_farthest_off_a_site": {"height_A": 0.65, "neighbours_A": {"Cu": [2.2, 2.29, 2.31, 2.41, 2.43, 2.48, 2.48, 2.51, 2.58, 2.68]}, "next_atom_beyond_those_A": 3.14, "Voronoi_volume_A3": 10.9, "from_the_nearest_Cu_site_A": 1.5}, "Ta_to_that_A": 4.53, "host_atoms_well_off_their_sites": 2, "over_the_lowest_form_eV": {"r²SCAN": 0.02}}, {"form": "C", "Ta": {"height_A": 0.6, "neighbours_A": {"Cu": [2.54, 2.64, 2.65, 2.65, 2.66, 2.66, 2.7, 2.71, 2.71, 2.92, 2.94, 2.96, 3.03, 3.2, 3.3, 3.33]}, "next_atom_beyond_those_A": 3.91, "Voronoi_volume_A3": 14.2, "from_the_nearest_Cu_site_A": 0.22, "Bader_charge_e": 1.25, "moment_muB": 0.0}, "Cu_atom_farthest_off_a_site": {"height_A": 0.65, "neighbours_A": {"Cu": [2.2, 2.29, 2.31, 2.4, 2.42, 2.47, 2.48, 2.5, 2.6, 2.63]}, "next_atom_beyond_those_A": 3.16, "Voronoi_volume_A3": 10.8, "from_the_nearest_Cu_site_A": 1.49}, "Ta_to_that_A": 4.59, "host_atoms_well_off_their_sites": 2, "over_the_lowest_form_eV": {"r²SCAN": 0.03}}, {"form": "D", "Ta": {"height_A": 1.53, "neighbours_A": {"Cu": [2.48, 2.58, 2.59, 2.59, 2.61, 2.61, 2.64, 2.65, 2.65, 2.66, 2.68]}, "next_atom_beyond_those_A": 3.15, "Voronoi_volume_A3": 13.2, "from_the_nearest_Cu_site_A": 0.21, "Bader_charge_e": 1.21, "moment_muB": 0.0}, "Cu_atom_farthest_off_a_site": {"height_A": 0.62, "neighbours_A": {"Cu": [2.21, 2.3, 2.33, 2.35, 2.42, 2.43, 2.45, 2.47, 2.55]}, "next_atom_beyond_those_A": 2.87, "Voronoi_volume_A3": 10.8, "from_the_nearest_Cu_site_A": 1.5}, "Ta_to_that_A": 3.15, "host_atoms_well_off_their_sites": 2, "over_the_lowest_form_eV": {"r²SCAN": 0.6}}, {"form": "E", "Ta": {"height_A": 1.31, "neighbours_A": {"Cu": [2.31, 2.49, 2.51, 2.54, 2.57, 2.58, 2.63, 2.68, 2.74, 2.76, 2.97]}, "next_atom_beyond_those_A": 3.02, "Voronoi_volume_A3": 12.8, "from_the_nearest_Cu_site_A": 0.52, "Bader_charge_e": 1.2, "moment_muB": 0.0}, "Cu_atom_farthest_off_a_site": {"height_A": 0.93, "neighbours_A": {"Cu": [2.21, 2.23, 2.34, 2.43, 2.45, 2.51, 2.53, 2.7, 2.79, 2.88], "Ta": [2.31]}, "next_atom_beyond_those_A": 3.33, "Voronoi_volume_A3": 10.7, "from_the_nearest_Cu_site_A": 1.65}, "Ta_to_that_A": 2.31, "host_atoms_well_off_their_sites": 1, "over_the_lowest_form_eV": {"r²SCAN": 1.1}}], "lowest_form_over_the_lowest_state_of_Ta_here_eV": {"r²SCAN": 0.43, "PBEsol": 0.46, "RPBE": 0.4}, "main_hops": [{"hop": 1, "between_forms": ["one that isn't listed", "one that isn't listed"], "atoms_that_move_A": [["Ta", 1.82], ["Cu", 1.55], ["Cu", 1.5], ["Cu", 0.8]], "Ta_at_the_top": {"height_A": 1.51, "neighbours_A": {"Cu": [2.41, 2.43, 2.5, 2.56, 2.57, 2.61, 2.63, 2.69, 2.78]}, "next_atom_beyond_those_A": 3.07, "Voronoi_volume_A3": 13.7, "Bader_charge_e": 1.21, "moment_muB": 0.0}, "top_over_the_lowest_form_eV": {"r²SCAN": 1.46}}, {"hop": 2, "between_forms": ["E", "D"], "atoms_that_move_A": [["Cu", 2.68], ["Ta", 2.62], ["Cu", 1.81], ["Cu", 1.51]], "Ta_at_the_top": {"height_A": 1.32, "neighbours_A": {"Cu": [2.35, 2.4, 2.52, 2.54, 2.58, 2.69, 2.69, 2.75, 2.89, 2.91]}, "next_atom_beyond_those_A": 2.98, "Voronoi_volume_A3": 13.7, "Bader_charge_e": 1.23, "moment_muB": 0.0}, "top_over_its_two_ends_eV": {"r²SCAN": [0.45, 0.95]}, "top_over_the_lowest_form_eV": {"r²SCAN": 1.55}}], "lowest_route_along_[-111]": {"hops_in_a_repeat": 4, "repeat_A": {"[-111]": 2.06, "[1-45]": 3.86}, "highest_hop": 2, "migration_barrier_eV": {"r²SCAN": 1.55, "PBEsol": 1.57, "RPBE": 1.3}}, "lowest_route_along_[1-45]": {"hops_in_a_repeat": 4, "repeat_A": {"[-111]": 2.06, "[1-45]": 3.86}, "highest_hop": 2, "migration_barrier_eV": {"r²SCAN": 1.55, "PBEsol": 1.57, "RPBE": 1.3}}}], "result": {"in the perfect crystal": {"carried_in_r²SCAN_by": "Ta in place of Cu, with one Cu vacancy", "activation_energy_eV": {"r²SCAN": 1.89, "PBEsol": 1.97, "RPBE": 1.76}}, "along [-111]": {"carried_in_r²SCAN_by": "Ta in place of Cu, with one Cu vacancy", "activation_energy_eV": {"r²SCAN": 1.77, "PBEsol": 1.83, "RPBE": 1.55}}, "along [1-45]": {"carried_in_r²SCAN_by": "Ta in place of Cu, with one Cu vacancy", "activation_energy_eV": {"r²SCAN": 1.77, "PBEsol": 1.83, "RPBE": 1.55}}, "segregation_energy_eV_negative_if_bound": {"r²SCAN": -0.78, "PBEsol": -0.79, "RPBE": -0.58}, "easiest_top_over_the_lowest_state_in_the_perfect_crystal_eV": {"r²SCAN": 0.99, "PBEsol": 1.04, "RPBE": 0.97}, "easiest_direction_less_the_perfect_crystal_eV": {"r²SCAN": -0.12, "PBEsol": -0.14, "RPBE": -0.21}, "agreement": "The methods agree on the sign. In r²SCAN, PBEsol and RPBE the activation energy is lower along the boundary. They span 0.09 eV, or 43% of the largest.", "with_the_segregation_energy_counted": {"about": "That difference plus the segregation energy is the change in the activation energy of the flux of Ta, while it's dilute and in equilibrium with the perfect crystal. A strongly bound one soon fills its sites, and then gains less.", "easiest_direction_less_the_perfect_crystal_eV": {"r²SCAN": -0.9, "PBEsol": -0.93, "RPBE": -0.79}, "agreement": "The methods agree on the sign. In r²SCAN, PBEsol and RPBE that flux has a lower activation energy along the boundary. They span 0.14 eV, or 15% of the largest."}, "log10_rates": {"about": "The common logarithm of (kT/h) exp(−E/kT), per second, with that activation energy as E. The prefactor is assumed, and entropies and correlation are left out, so it may be off by a few powers of ten.", "at_100_C": {"easiest direction": {"r²SCAN": -11.0, "PBEsol": -11.8, "RPBE": -8.0, "spread": 3.8}, "perfect crystal": {"r²SCAN": -12.6, "PBEsol": -13.7, "RPBE": -10.9, "spread": 2.8}}, "at_400_C": {"easiest direction": {"r²SCAN": -0.1, "PBEsol": -0.6, "RPBE": 1.5, "spread": 2.1}, "perfect crystal": {"r²SCAN": -1.0, "PBEsol": -1.6, "RPBE": -0.0, "spread": 1.6}}}}, "structures": {"of": "Ta in place of Cu, with one Cu vacancy, at the boundary, relaxed in r²SCAN", "cell_A": [[8.2576, -3.8621, 0.0], [8.2576, 7.7243, 0.0], [0.0, 0.0, 24.3917]], "boundary_at_z_A": 12.2, "symbols": "Cu Cu Cu Cu Cu Cu Cu Cu Cu Cu Cu Cu Cu Cu Cu Cu Cu Cu Cu Cu Cu Cu Cu Cu Cu Cu Cu Cu Cu Cu Cu Cu Cu Cu Cu Cu Cu Cu Cu Cu Cu Cu Cu Cu Cu Cu Cu Cu Cu Cu Cu Cu Cu Cu Cu Cu Cu Cu Cu Cu Cu Cu Cu Cu Cu Cu Cu Cu Cu Cu Cu Cu Cu Cu Cu Cu Cu Cu Cu Cu Cu Cu Cu Cu Cu Cu Cu Cu Cu Cu Cu Cu Cu Cu Cu Cu Cu Cu Cu Cu Cu Cu Cu Cu Cu Cu Cu Cu Cu Cu Cu Cu Cu Cu Cu Cu Cu Cu Cu Cu Cu Cu Cu Cu Cu Cu Cu Cu Cu Cu Cu Cu Cu Cu Cu Cu Cu Cu Cu Cu Cu Cu Cu Cu Cu Cu Cu Cu Cu Cu Cu Cu Cu Cu Cu Cu Cu Cu Cu Cu Cu Cu Cu Cu Cu Cu Cu Cu Cu Cu Cu Cu Cu Cu Cu Cu Cu Cu Cu Cu Cu Cu Cu Cu Cu Cu Cu Cu Cu Cu Cu Cu Cu Cu Cu Cu Cu Cu Ta", "lowest_form_A": [[3.16, 2.96, 0.66], [1.23, 4.42, 1.05], [1.23, 1.7, 1.67], [-0.83, 3.09, 1.84], [2.9, 2.94, 22.71], [2.79, 5.34, 23.58], [-1.18, 4.05, 23.87], [0.8, 2.63, 23.99], [9.36, 2.96, 0.66], [7.43, 4.42, 1.05], [7.43, 1.7, 1.67], [5.36, 3.09, 1.84], [9.1, 2.94, 22.71], [8.98, 5.34, 23.58], [5.01, 4.05, 23.87], [6.99, 2.63, 23.99], [7.29, 6.82, 0.66], [5.36, 8.28, 1.05], [5.36, 5.57, 1.67], [3.3, 6.95, 1.84], [7.03, 6.8, 22.71], [6.92, 9.2, 23.58], [2.94, 7.92, 23.87], [4.93, 6.49, 23.99], [13.49, 6.82, 0.66], [11.56, 8.28, 1.05], [11.56, 5.57, 1.67], [9.49, 6.95, 1.84], [13.23, 6.8, 22.71], [13.11, 9.2, 23.58], [9.14, 7.92, 23.87], [11.12, 6.49, 23.99], [3.3, 4.55, 2.5], [1.25, 5.94, 3.02], [1.2, 3.45, 3.42], [-0.85, 4.78, 3.96], [-0.84, 2.33, 4.39], [3.27, 3.73, 4.9], [1.2, 5.09, 5.39], [1.19, 2.61, 5.83], [-0.87, 3.97, 6.34], [3.25, 5.38, 6.83], [1.2, 6.77, 7.28], [1.17, 4.25, 7.78], [1.16, 1.77, 8.2], [-0.9, 3.12, 8.77], [3.2, 4.57, 9.26], [1.18, 5.97, 9.59], [1.13, 3.33, 10.19], [-0.93, 4.81, 10.52], [3.21, 3.73, 11.69], [1.19, 5.11, 11.77], [-1.11, 4.79, 12.86], [0.92, 3.31, 13.25], [0.87, 6.01, 13.87], [2.93, 4.61, 14.09], [-1.19, 3.13, 14.61], [0.87, 1.77, 15.22], [0.86, 4.26, 15.62], [2.93, 2.94, 16.16], [2.92, 5.4, 16.56], [-1.21, 3.98, 17.06], [0.85, 2.63, 17.57], [0.85, 5.11, 18.0], [2.92, 3.75, 18.51], [-1.21, 2.35, 18.99], [0.85, 0.96, 19.46], [0.84, 3.47, 19.95], [0.85, 5.96, 20.37], [2.91, 4.59, 20.9], [-1.2, 3.16, 21.44], [0.83, 1.77, 21.79], [0.84, 4.36, 22.32], [9.49, 4.54, 2.51], [7.44, 5.94, 3.01], [7.4, 3.45, 3.42], [5.35, 4.79, 3.96], [5.35, 2.33, 4.39], [9.47, 3.72, 4.9], [7.4, 5.09, 5.37], [7.39, 2.61, 5.83], [5.33, 3.99, 6.34], [9.45, 5.37, 6.82], [7.38, 6.77, 7.27], [7.39, 4.27, 7.76], [7.36, 1.77, 8.19], [5.3, 3.16, 8.73], [9.43, 4.58, 9.28], [7.38, 5.98, 9.61], [7.36, 3.38, 10.1], [5.28, 4.83, 10.52], [5.42, 2.45, 11.44], [9.4, 3.68, 11.68], [7.4, 5.05, 11.77], [5.08, 4.82, 12.87], [7.04, 3.32, 13.29], [7.05, 6.01, 13.86], [9.1, 4.61, 14.06], [5.0, 3.18, 14.69], [7.04, 1.76, 15.21], [7.07, 4.28, 15.63], [9.13, 2.94, 16.14], [9.13, 5.38, 16.57], [5.0, 4.01, 17.07], [7.05, 2.62, 17.56], [7.06, 5.11, 18.01], [9.12, 3.75, 18.5], [4.99, 2.35, 18.98], [7.04, 0.95, 19.45], [7.04, 3.46, 19.94], [7.05, 5.96, 20.38], [9.1, 4.58, 20.9], [4.99, 3.16, 21.44], [7.02, 1.76, 21.79], [7.04, 4.36, 22.32], [7.42, 8.41, 2.5], [5.37, 9.81, 3.02], [5.33, 7.31, 3.43], [3.29, 8.65, 3.96], [3.29, 6.2, 4.4], [7.4, 7.58, 4.89], [5.34, 8.96, 5.4], [5.33, 6.48, 5.84], [3.27, 7.84, 6.36], [7.37, 9.23, 6.82], [5.32, 10.62, 7.33], [5.32, 8.14, 7.84], [5.31, 5.67, 8.22], [3.28, 7.02, 8.78], [7.34, 8.44, 9.3], [5.32, 9.8, 9.8], [5.33, 7.33, 10.31], [3.27, 8.68, 10.57], [3.33, 6.27, 11.42], [7.38, 7.46, 11.72], [5.12, 9.79, 13.5], [3.01, 8.61, 12.87], [5.11, 7.32, 12.94], [7.12, 8.46, 14.05], [2.97, 7.02, 14.64], [4.99, 5.68, 15.17], [5.04, 8.15, 15.48], [7.07, 6.8, 16.14], [7.05, 9.25, 16.56], [2.95, 7.86, 17.04], [4.99, 6.5, 17.53], [5.0, 8.98, 17.96], [7.05, 7.61, 18.51], [2.93, 6.22, 18.98], [4.98, 4.83, 19.45], [4.98, 7.33, 19.93], [4.98, 9.82, 20.36], [7.03, 8.45, 20.91], [2.93, 7.02, 21.44], [4.96, 5.63, 21.79], [4.97, 8.22, 22.32], [13.62, 8.4, 2.51], [11.57, 9.81, 3.01], [11.53, 7.31, 3.43], [9.47, 8.64, 3.95], [9.48, 6.2, 4.39], [13.59, 7.58, 4.92], [11.52, 8.96, 5.37], [11.53, 6.47, 5.84], [9.45, 7.84, 6.32], [13.56, 9.23, 6.82], [11.5, 10.64, 7.26], [11.5, 8.12, 7.76], [11.51, 5.64, 8.23], [9.44, 7.0, 8.71], [13.52, 8.43, 9.26], [11.5, 9.84, 9.58], [11.48, 7.24, 10.14], [9.39, 8.63, 10.53], [9.57, 6.23, 11.45], [13.42, 7.64, 11.67], [11.46, 9.04, 11.76], [9.28, 8.6, 12.89], [11.26, 7.16, 13.21], [11.22, 9.87, 13.89], [13.25, 8.45, 14.06], [9.15, 7.0, 14.69], [11.21, 5.63, 15.15], [11.2, 8.12, 15.61], [13.27, 6.77, 16.02], [13.23, 9.24, 16.56], [9.13, 7.86, 17.08], [11.2, 6.49, 17.53], [11.18, 8.97, 18.01], [13.24, 7.6, 18.47], [9.12, 6.22, 18.99], [11.18, 4.82, 19.43], [11.17, 7.33, 19.93], [11.18, 9.82, 20.38], [13.23, 8.44, 20.89], [9.12, 7.02, 21.44], [11.15, 5.63, 21.78], [11.17, 8.22, 22.32], [-0.98, 2.32, 11.67]], "top_of_the_easiest_route_A": [[3.16, 2.96, 0.66], [1.23, 4.42, 1.05], [1.23, 1.7, 1.67], [-0.83, 3.09, 1.84], [2.9, 2.94, 22.71], [2.79, 5.34, 23.58], [-1.18, 4.05, 23.87], [0.8, 2.63, 23.99], [9.36, 2.96, 0.66], [7.43, 4.42, 1.05], [7.43, 1.7, 1.67], [5.36, 3.09, 1.84], [9.1, 2.94, 22.71], [8.98, 5.34, 23.58], [5.01, 4.05, 23.87], [6.99, 2.63, 23.99], [7.29, 6.82, 0.66], [5.36, 8.28, 1.05], [5.36, 5.57, 1.67], [3.3, 6.95, 1.84], [7.03, 6.8, 22.71], [6.92, 9.2, 23.58], [2.94, 7.92, 23.87], [4.93, 6.49, 23.99], [13.49, 6.82, 0.66], [11.56, 8.28, 1.05], [11.56, 5.57, 1.67], [9.49, 6.95, 1.84], [13.23, 6.8, 22.71], [13.11, 9.2, 23.58], [9.14, 7.92, 23.87], [11.12, 6.49, 23.99], [3.32, 4.54, 2.5], [1.28, 5.93, 3.01], [1.26, 3.44, 3.42], [-0.79, 4.77, 3.95], [-0.77, 2.32, 4.38], [3.35, 3.7, 4.9], [1.3, 5.07, 5.37], [1.3, 2.58, 5.82], [-0.74, 3.95, 6.32], [3.38, 5.33, 6.8], [1.32, 6.72, 7.27], [1.34, 4.22, 7.77], [1.34, 1.73, 8.19], [-0.7, 3.1, 8.7], [3.41, 4.51, 9.27], [1.37, 5.9, 9.63], [1.37, 3.31, 10.16], [-0.62, 4.7, 10.57], [-0.63, 2.21, 11.19], [3.44, 3.49, 11.64], [1.65, 5.05, 11.86], [-1.33, 3.3, 14.53], [0.75, 3.15, 13.02], [2.66, 4.57, 14.05], [0.7, 1.82, 15.14], [0.66, 4.36, 15.46], [2.72, 2.96, 16.12], [2.74, 5.41, 16.53], [-1.34, 4.05, 17.04], [0.71, 2.67, 17.53], [0.73, 5.15, 17.95], [2.79, 3.77, 18.5], [-1.31, 2.39, 18.97], [0.75, 0.99, 19.45], [0.76, 3.5, 19.93], [0.78, 5.98, 20.36], [2.84, 4.6, 20.9], [-1.24, 3.18, 21.43], [0.78, 1.78, 21.79], [0.81, 4.36, 22.32], [9.51, 4.54, 2.5], [7.47, 5.93, 3.01], [7.45, 3.43, 3.42], [5.4, 4.76, 3.94], [5.42, 2.31, 4.39], [9.54, 3.69, 4.89], [7.49, 5.06, 5.37], [7.49, 2.58, 5.82], [5.44, 3.94, 6.32], [9.57, 5.32, 6.8], [7.52, 6.71, 7.26], [7.52, 4.21, 7.76], [7.53, 1.72, 8.2], [5.48, 3.11, 8.74], [9.57, 4.5, 9.24], [7.54, 5.89, 9.61], [7.54, 3.3, 10.14], [5.48, 4.76, 10.59], [5.68, 2.33, 11.42], [9.52, 3.55, 11.7], [7.6, 5.02, 11.84], [4.81, 4.98, 12.88], [6.67, 3.62, 13.43], [6.89, 6.1, 13.82], [8.94, 4.57, 14.01], [4.72, 3.27, 14.75], [6.82, 1.93, 15.32], [6.9, 4.39, 15.7], [8.96, 2.95, 16.01], [8.98, 5.41, 16.58], [4.84, 4.05, 17.11], [6.92, 2.7, 17.62], [6.94, 5.18, 18.04], [9.01, 3.77, 18.47], [4.88, 2.38, 19.01], [6.95, 0.99, 19.44], [6.96, 3.51, 19.97], [6.98, 5.99, 20.39], [9.04, 4.6, 20.89], [4.95, 3.17, 21.44], [6.98, 1.77, 21.79], [7.01, 4.37, 22.34], [7.44, 8.4, 2.5], [5.41, 9.8, 3.01], [5.38, 7.3, 3.42], [3.34, 8.62, 3.94], [3.36, 6.17, 4.38], [7.48, 7.56, 4.89], [5.43, 8.93, 5.36], [5.43, 6.43, 5.81], [3.37, 7.8, 6.3], [7.51, 9.19, 6.79], [5.46, 10.6, 7.26], [5.46, 8.08, 7.72], [5.46, 5.58, 8.2], [3.4, 6.97, 8.69], [7.55, 8.35, 9.2], [5.51, 9.77, 9.57], [5.48, 7.24, 10.07], [3.38, 8.64, 10.5], [3.55, 6.31, 11.23], [7.37, 7.44, 11.64], [5.44, 8.99, 11.78], [2.95, 8.72, 12.83], [4.85, 7.31, 13.28], [4.88, 9.93, 13.84], [6.96, 8.57, 13.98], [2.69, 6.99, 14.55], [4.79, 5.72, 15.21], [4.85, 8.19, 15.6], [6.91, 6.87, 16.13], [6.9, 9.32, 16.51], [2.78, 7.85, 17.02], [4.86, 6.53, 17.56], [4.87, 9.01, 17.98], [6.94, 7.66, 18.5], [2.82, 6.23, 18.97], [4.88, 4.85, 19.46], [4.9, 7.36, 19.94], [4.91, 9.83, 20.37], [6.97, 8.47, 20.9], [2.88, 7.04, 21.42], [4.91, 5.64, 21.8], [4.94, 8.23, 22.33], [13.64, 8.4, 2.5], [11.6, 9.8, 3.01], [11.58, 7.3, 3.42], [9.53, 8.62, 3.95], [9.55, 6.17, 4.38], [13.68, 7.56, 4.9], [11.62, 8.93, 5.38], [11.62, 6.44, 5.81], [9.58, 7.8, 6.32], [13.7, 9.2, 6.83], [11.65, 10.59, 7.27], [11.67, 8.08, 7.76], [11.66, 5.58, 8.16], [9.61, 6.94, 8.71], [13.76, 8.38, 9.32], [11.7, 9.75, 9.6], [11.71, 7.17, 10.12], [9.67, 8.59, 10.52], [9.67, 6.21, 11.3], [14.01, 7.57, 11.88], [11.85, 8.82, 11.8], [9.17, 8.5, 12.82], [11.09, 7.21, 13.31], [11.07, 9.82, 13.79], [13.23, 8.62, 14.0], [8.97, 7.03, 14.7], [11.01, 5.62, 15.18], [11.05, 8.16, 15.62], [13.11, 6.86, 16.11], [13.05, 9.31, 16.61], [8.98, 7.91, 17.06], [11.06, 6.51, 17.54], [11.04, 9.01, 18.01], [13.13, 7.64, 18.49], [9.02, 6.25, 18.98], [11.08, 4.84, 19.42], [11.09, 7.35, 19.94], [11.1, 9.84, 20.38], [13.17, 8.46, 20.9], [9.08, 7.04, 21.44], [11.11, 5.64, 21.78], [11.14, 8.23, 22.33], [-0.53, 5.34, 13.03]]}, "notes_on_the_results": {"doubts": ["For Ta in place of Cu, with one Cu vacancy, at the boundary: its highest hop along [-111] moves 6 atoms at once, by 8.6 Å in all, in a cell only 9.1 Å wide, so its barrier may depend on that width.", "For Ta in place of Cu, with one Cu vacancy, at the boundary: its highest hop along [1-45] moves 6 atoms at once, by 8.6 Å in all, in a cell only 9.1 Å wide, so its barrier may depend on that width.", "For Ta as an interstitial, or on a site beside an interstitial Cu atom, at the boundary: its highest hop along [-111] moves 4 atoms at once, by 8.6 Å in all, in a cell only 9.1 Å wide, so its barrier may depend on that width.", "For Ta as an interstitial, or on a site beside an interstitial Cu atom, at the boundary: its highest hop along [1-45] moves 4 atoms at once, by 8.6 Å in all, in a cell only 9.1 Å wide, so its barrier may depend on that width."]}, "run_times": ["search for forms and paths on the learned potential PET-MAD, 17 runs (107 to 201 atoms): 1 to 4,444 s each on 8 vCPUs (AMD EPYC, AMD EPYC 9755).", "search for forms and paths on the learned potential PET-MAD, 3 runs (199 to 201 atoms): 101 to 11,495 s each on 16 vCPUs (AMD EPYC 9755).", "force constants on the learned potential PET-MAD, from which DFT's optimiser starts, 14 runs (199 to 201 atoms): 67 to 309 s each on 8 vCPUs (AMD EPYC 9755).", "r²SCAN relaxations of forms, paths and saddles in the DFT code, 17 runs (199 to 201 atoms): 20 to 144 s each on one H100.", "r²SCAN single point, with a search for lower electronic states, in the DFT code, 14 runs (199 to 201 atoms): 44 to 81 s each on one H100.", "PBEsol stresses of the perfect crystal, for its lattice, in the DFT code (1 atoms): 4 s on 16 vCPUs (AMD EPYC).", "PBEsol single point, with a search for lower electronic states, in the DFT code, 7 runs (199 to 201 atoms): 31 to 42 s each on one H100.", "RPBE stresses of the perfect crystal, for its lattice, in the DFT code (1 atoms): 5 s on 16 vCPUs (AMD EPYC).", "RPBE single point, with a search for lower electronic states, in the DFT code, 6 runs (199 to 201 atoms): 34 to 38 s each on one H100.", "RPBE single point, with a search for lower electronic states, in the DFT code, 5 runs (107 to 200 atoms): 18 to 35 s each on one H200.", "r²SCAN relaxations of forms, paths and saddles in the DFT code, 8 runs (107 to 108 atoms): 240 to 584 s each on 8 vCPUs (AMD EPYC, Intel Xeon).", "r²SCAN single point, with a search for lower electronic states, in the DFT code, 6 runs (107 to 108 atoms): 23 to 34 s each on one H200.", "PBEsol single point, with a search for lower electronic states, in the DFT code, 4 runs (107 to 108 atoms): 18 to 21 s each on one H200.", "r²SCAN single point, with a search for lower electronic states, in the DFT code (108 atoms): 371 s on 16 vCPUs (AMD EPYC).", "PBEsol single point, with a search for lower electronic states, in the DFT code (108 atoms): 311 s on 8 vCPUs (AMD EPYC).", "RPBE single point, with a search for lower electronic states, in the DFT code (108 atoms): 339 s on 8 vCPUs (AMD EPYC)."]}